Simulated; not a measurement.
{"formula": "BN", "space_group": "F-43m", "property": "a dopant's or impurity's charge states, levels and formation energy", "of": {"defect": "Co on B's site"}, "series": ["Guests on B's site in BN (F-43m)", "Co on B's site in different crystals"], "results": {"r²SCAN": {"method": {"name": "r²SCAN supercell at one k-point, searched from several starting structures in PBEsol, corrected for its size, and set against HSE06's band edges, with the energies of the states that are stable or nearly so from a larger supercell of 280 atoms", "program": "VASP 6.6.1 for the supercells and the alignment of the band edges, and our DFT code for the host's permittivities, gap in HSE06 and competing phases, with our own scripts for the search, the relaxations and the size correction", "known_error": "As it's run here, against 45 measured levels of 3d metals on a site (19 in Si or Ge), this method was 0.21 eV off on average, or 17% of the gap (101% at worst), and mostly too high, where guessing mid-gap is 24% off. Any that it didn't find in the gap (8) count as at its edge. That missed our pass mark, since it often mistook the change from one guest to another. As it's run here, 30 levels of 3d metals were 0.19 eV from measured ones on average, or 22% of their mean depth, and mostly too high. Any that it didn't find in the gap (1) count as at its edge. The tests of the method as it's run here weren't blind: the calculation, and our rules for which values count, were refined after results on those cases had been seen, though nothing was fitted to them. With earlier builds and no larger supercell, a blind test passed our mark on 28 levels of Ti to Cu, nearly all in tetrahedral semiconductors, whose depths were 0.18 eV from measured ones on average (21% of the mean depth), though both in gaps of over 3.5 eV were 0.8 eV too high. Formation energies were checked only for 8 interstitial 3d metals in Si, and were 0.43 eV (16%) from measured ones on average, and mostly too low.", "formation_energies": "They are VASP's, all lowered by 0.12 eV, which is our DFT code's difference from it on single points at a charge of −1, each with its own elements. That is because VASP's PAW files here are lighter."}, "values": {"host_band_gap_in_HSE06_eV": 5.79, "stable_charges": [2, 1, 0, -1], "transition_levels": [{"charges": "+2/+1", "above_valence_band_eV": 0.62, "below_conduction_band_eV": 5.17}, {"charges": "+1/0", "above_valence_band_eV": 1.61, "below_conduction_band_eV": 4.18}, {"charges": "0/-1", "above_valence_band_eV": 2.67, "below_conduction_band_eV": 3.12}], "formation_energy_with_fermi_level_at_valence_band_top_eV": {"+2": 3.19, "+1": 3.8, "0": 5.41, "-1": 8.08, "-2": 14.0}, "formation_energy_with_fermi_level_in_mid_gap_eV": 5.18, "growth_for_these_energies": {"favours_the_defect": "most", "chemical_potentials_from_elements_at_0_K_eV": {"Co": 0.0, "B": -1.6}, "in_equilibrium_with": ["elemental Co", "N₂ gas at 1000 K and 1 bar"]}, "unpaired_electrons": {"+2": 0, "+1": 1, "0": 2, "-1": 3}, "capture_of_a_carrier": {"charge_before": 0, "captures": "electron", "zero_phonon_line_eV": 3.12, "relaxation_energy_eV": 0.45, "mean_phonon_energy_meV": 133, "huang_rhys_factor": 3.4, "classical_barrier_to_nonradiative_capture_eV": 3.98, "emission_peak_if_radiative_eV": 2.67, "emission_width_at_300_K_eV": 0.58}}, "bader_charges": {"method": "Bader's partition of r²SCAN's density in our DFT code, on VASP's structures and spins, in units of e. They are usually much smaller than formal charges.", "by_the_cell's_charge": {"+2": {"guest": 1.26, "atom_that_it_replaces": 2.26, "nearest_neighbours": [{"element": "N", "count": 4, "mean_charge": -1.77, "in_the_perfect_crystal": -2.26}]}, "+1": {"guest": 1.23, "atom_that_it_replaces": 2.26, "nearest_neighbours": [{"element": "N", "count": 4, "mean_charge": -1.9, "in_the_perfect_crystal": -2.26}]}, "0": {"guest": 1.17, "atom_that_it_replaces": 2.26, "nearest_neighbours": [{"element": "N", "count": 4, "mean_charge": -2.04, "in_the_perfect_crystal": -2.26}]}, "−1": {"guest": 1.05, "atom_that_it_replaces": 2.26, "nearest_neighbours": [{"element": "N", "count": 4, "mean_charge": -2.18, "in_the_perfect_crystal": -2.26}]}}}, "second_code": {"method": "Our DFT code repeated the stable states in r²SCAN as single points on VASP's structures and spins, with its own PAW files and its own energies of the elements. It then searched each for a lower electronic state, with the spin free and the atoms held. The structures, the band edges, any change in a larger supercell and any hydrogen-like estimate are taken from the first calculation, so those aren't checked.", "levels_above_valence_band": {"(+2/+1)": {"VASP_eV": 0.62, "dft_eV": 0.61, "difference_as_percent_of_the_gap": -0.1}, "(+1/0)": {"VASP_eV": 1.61, "dft_eV": 1.6, "difference_as_percent_of_the_gap": -0.1}, "(0/−1)": {"VASP_eV": 2.67, "dft_eV": 2.66, "difference_as_percent_of_the_gap": -0.1}}, "formation_energy_from_the_elements_in_mid_gap": {"VASP_eV": 6.9, "dft_eV": 6.78, "difference_as_percent": -1.7}, "search_by_charge": {"+2": "It found no state more than 0.05 eV lower.", "+1": "It found no state more than 0.05 eV lower.", "0": "It found no state more than 0.05 eV lower.", "−1": "It found no state more than 0.05 eV lower."}}, "g0w0": {"method": "Our DFT code ran G₀W₀ from r²SCAN, without spin–orbit coupling, on the host's own cell, with a k-mesh of 6×6×6, and on the defect's closed shells, with the supercell's 128 sites and one k-point. A closed shell's quasiparticle gives the level with the atoms held, and our own code corrects that for the cell's size, taking its charge as a point. VASP's energy of the relaxation that follows is added where an electron leaves, and subtracted where one arrives. A level that takes several electrons at once is the mean of its steps. These levels weren't converged in the cell's size or checked against measurements, and a d or f level can depend strongly on the functional from which G₀W₀ starts.", "host's_gap_eV": 6.64, "levels": {"(+2/+1)": {"r²SCAN's_level_as_percent_of_HSE06's_gap": 11, "G₀W₀'s_level_above_its_valence_band_eV": 0.72, "as_percent_of_its_gap": 11, "steps": [{"from_charge": 2, "to_charge": 1, "G₀W₀'s_level_with_the_atoms_held_eV": 1.03, "r²SCAN's_relaxation_energy_eV": 0.44, "change_in_a_larger_supercell_eV": 0.13}]}}}}, "HSE06": {"method": {"name": "HSE06 supercell at one k-point, with the atoms relaxed from where r²SCAN left them after a search in PBEsol, and also from where the other hybrid did, and corrected for its size, with r²SCAN's changes of energy in a larger supercell of 280 atoms", "program": "Our DFT code, after the semilocal runs in VASP 6.6.1, with our own scripts for the search, the relaxations and the size correction", "known_error": "As it's run here, against 45 measured levels of 3d metals on a site (19 in Si or Ge), this method was 0.18 eV off on average, or 16% of the gap (101% at worst), where guessing mid-gap is 24% off. Any that it didn't find in the gap (7) count as at its edge. That missed our pass mark, since it often mistook the change from one guest to another. As it's run here, 30 levels of 3d metals were 0.18 eV from measured ones on average, or 21% of their mean depth. Any that it didn't find in the gap (5) count as at its edge. The tests of the method as it's run here weren't blind: the calculation, and our rules for which values count, were refined after results on those cases had been seen, though nothing was fitted to them."}, "values": {"host_band_gap_eV": 5.79, "stable_charges": [2, 1, 0, -1], "transition_levels": [{"charges": "+2/+1", "above_valence_band_eV": 0.01, "below_conduction_band_eV": 5.78}, {"charges": "+1/0", "above_valence_band_eV": 0.99, "below_conduction_band_eV": 4.8}, {"charges": "0/-1", "above_valence_band_eV": 2.15, "below_conduction_band_eV": 3.64}], "capture_of_a_carrier": {"charge_before": 0, "captures": "electron", "zero_phonon_line_eV": 3.64, "relaxation_energy_eV": 0.53, "mean_phonon_energy_meV": 131, "huang_rhys_factor": 4.1, "classical_barrier_to_nonradiative_capture_eV": 4.53, "emission_peak_if_radiative_eV": 3.11, "emission_width_at_300_K_eV": 0.63}}}, "DD-RSH-CAM": {"method": {"name": "DD-RSH-CAM supercell at one k-point, with the atoms relaxed from where r²SCAN left them after a search in PBEsol, and also from where the other hybrid did, and corrected for its size, with r²SCAN's changes of energy in a larger supercell of 280 atoms", "program": "Our DFT code, after the semilocal runs in VASP 6.6.1, with our own scripts for the search, the relaxations and the size correction", "known_error": "As it's run here, against 42 measured levels of 3d metals on a site (19 in Si or Ge), this method was 0.23 eV off on average, or 19% of the gap (89% at worst), where guessing mid-gap is 24% off. Any that it didn't find in the gap (7) count as at its edge. That missed our pass mark, since it often mistook the change from one guest to another. It gave no value for 3 more. As it's run here, 27 levels of 3d metals were 0.44 eV from measured ones on average, or 51% of their mean depth. We count that as a miss. Any that it didn't find in the gap (7) count as at its edge. It gave no value for 3 more, which may be the harder ones. The tests of the method as it's run here weren't blind: the calculation, and our rules for which values count, were refined after results on those cases had been seen, though nothing was fitted to them."}, "values": {"host_band_gap_eV": 6.54, "stable_charges": [2, 1, 0, -1], "transition_levels": [{"charges": "+2/+1", "above_valence_band_eV": 0.07, "below_conduction_band_eV": 6.47}, {"charges": "+1/0", "above_valence_band_eV": 0.55, "below_conduction_band_eV": 5.99}, {"charges": "0/-1", "above_valence_band_eV": 2.39, "below_conduction_band_eV": 4.15}], "capture_of_a_carrier": {"charge_before": 0, "captures": "electron", "zero_phonon_line_eV": 4.15, "relaxation_energy_eV": 0.44, "mean_phonon_energy_meV": 141, "huang_rhys_factor": 3.1, "classical_barrier_to_nonradiative_capture_eV": 7.86, "emission_peak_if_radiative_eV": 3.72, "emission_width_at_300_K_eV": 0.59}}}}, "agreement": "The functionals r²SCAN, HSE06 and DD-RSH-CAM agree that this defect can turn positive (a donor level) or negative (an acceptor level), and that it is stable at a charge of +2, +1, 0 and −1. A level counts here however deep it is, and needn't dope the crystal. Of the levels that can be compared, (+1/0) differs most: r²SCAN, HSE06 and DD-RSH-CAM put it 28%, 17% and 8% of the way up their gaps, and differ by 20% of the gap. These results aren't independent: the hybrids start from r²SCAN's structures and spins, or from each other's, and try no other charge, and r²SCAN takes HSE06's band edges. At a charge of 0 their spins differ, with a net moment of 2 μB in r²SCAN, 2 μB in HSE06 and 4 μB in DD-RSH-CAM.", "formation_energy_from_the_elements_in_mid_gap": {"about": "The guest comes from its element at 0 K, and any atom that it replaces returns to its own, so no compound limits their chemical potentials. The Fermi level is in the middle of HSE06's gap, and each method has its own lowest charge there. The elements have r²SCAN's structures and magnetic orders in each method, but for weak moments and moves worth under 0.05 eV, and any change that r²SCAN found in a larger supercell is added in each. Unless it's noted otherwise, the r²SCAN and rev-vdW-DF2 values are VASP's, shifted by our DFT code's difference from it on single points in r²SCAN. The HSE06 value comes from the same code and supercells as its levels, with no dispersion forces. The rev-vdW-DF2 value comes from single points in VASP on r²SCAN's structures and spins, at each charge within 0.5 eV of the lowest in r²SCAN. HSE06's and rev-vdW-DF2's formation energies haven't been checked against measurements. HSE06's value rests on elemental Co, and a hybrid is poorly suited to a magnetic metal.", "r²SCAN": {"program": "VASP, shifted towards our DFT code", "charge": -1, "energy_eV": 6.78}, "HSE06": {"program": "our DFT code", "charge": -1, "energy_eV": 5.91, "by_charge_with_fermi_level_at_valence_band_top_eV": {"+2": 5.65, "+1": 5.66, "0": 6.66, "−1": 8.8}}, "rev-vdW-DF2": {"program": "VASP, shifted towards our DFT code", "charge": -1, "energy_eV": 7.26}, "agreement": {"on_the_sign": "they agree", "spread_eV": 1.35, "spread_as_percent_of_the_mean_size": 20}}, "explaining_quantities": {"about": "These are for the first supercell, and the charges that came out stable, except those whose energy is only an estimate. Each functional relaxes from the last one's structure, and stops once it's predicted to gain under 8 meV more (16 in r²SCAN, after its first step), so distances may be a few hundredths of an Å off its own minimum, or still the last one's. One k-point can split bonds that should be equal, by as much as 6% for a soft centre in a narrow gap, and so a splitting of that size doesn't show a real distortion. A guest's move off its site may be false too. Orbitals are Kohn–Sham ones at the supercell's one k-point, which misses the band edges, and count from that functional's own valence-band top with no correction for the cell's charge, so they aren't transition levels. The nearest atoms needn't all be bonded.", "host_band_edges_on_r²SCAN's_structure_with_the_mean_potentials_aligned": {"r²SCAN": {"valence_band_top_eV": 0.0, "conduction_band_bottom_eV": 4.98}, "HSE06": {"valence_band_top_eV": -0.7, "conduction_band_bottom_eV": 5.09}}, "host_static_permittivity_in_r²SCAN_principal_values": [6.9, 6.9, 6.9], "r²SCAN": {"moments_and_shares": "within VASP's atomic spheres", "nearest_atoms_of_the_replaced_atom_Å": {"N": [1.56, 1.56, 1.56, 1.56]}, "by_charge": {"+2": {"no_atom_moved_in_this_functional": true, "nearest_atoms_Å": {"N": [1.73, 1.73, 1.73, 1.73]}, "guest_off_its_site_Å": 0.03, "largest_move_of_a_host_atom_Å": 0.18, "the_cell's_moment_μB": 0, "highest_filled_orbital": {"eV": -0.37, "percent_on_the_guest": 4}, "lowest_empty_orbital": {"eV": 0.71, "percent_on_the_guest": 58}}, "+1": {"no_atom_moved_in_this_functional": true, "nearest_atoms_Å": {"N": [1.74, 1.74, 1.75, 1.76]}, "guest_off_its_site_Å": 0.06, "largest_move_of_a_host_atom_Å": 0.22, "the_cell's_moment_μB": 1, "moment_on_the_guest_μB": 0.75, "highest_filled_orbital": {"eV": 0.44, "percent_on_the_guest": 52}, "lowest_empty_orbital": {"eV": 1.31, "percent_on_the_guest": 57}}, "0": {"nearest_atoms_Å": {"N": [1.76, 1.76, 1.79, 1.79]}, "guest_off_its_site_Å": 0.01, "largest_move_of_a_host_atom_Å": 0.23, "the_cell's_moment_μB": 2, "moment_on_the_guest_μB": 1.53, "highest_filled_orbital": {"eV": 1.27, "percent_on_the_guest": 52}, "lowest_empty_orbital": {"eV": 1.77, "percent_on_the_guest": 57}}, "-1": {"nearest_atoms_Å": {"N": [1.81, 1.81, 1.81, 1.81]}, "guest_off_its_site_Å": 0.0, "largest_move_of_a_host_atom_Å": 0.25, "the_cell's_moment_μB": 3, "moment_on_the_guest_μB": 2.25, "highest_filled_orbital": {"eV": 1.99, "percent_on_the_guest": 55}, "lowest_empty_orbital": {"eV": 4.5, "percent_on_the_guest": 78}}}}, "HSE06": {"moments_and_shares": "Hirshfeld's and Voronoi's, in our DFT code", "nearest_atoms_of_the_replaced_atom_Å": {"N": [1.56, 1.56, 1.56, 1.56]}, "by_charge": {"+2": {"nearest_atoms_Å": {"N": [1.71, 1.71, 1.72, 1.72]}, "guest_off_its_site_Å": 0.02, "largest_move_of_a_host_atom_Å": 0.16, "the_cell's_moment_μB": 0, "highest_filled_orbital": {"eV": -0.4, "percent_on_the_guest": 1}, "lowest_empty_orbital": {"eV": 1.68, "percent_on_the_guest": 44}}, "+1": {"nearest_atoms_Å": {"N": [1.74, 1.74, 1.74, 1.74]}, "guest_off_its_site_Å": 0.06, "largest_move_of_a_host_atom_Å": 0.22, "the_cell's_moment_μB": 1, "moment_on_the_guest_μB": 0.85, "highest_filled_orbital": {"eV": -0.03, "percent_on_the_guest": 26}, "lowest_empty_orbital": {"eV": 2.19, "percent_on_the_guest": 43}}, "0": {"nearest_atoms_Å": {"N": [1.76, 1.76, 1.78, 1.79]}, "guest_off_its_site_Å": 0.02, "largest_move_of_a_host_atom_Å": 0.23, "the_cell's_moment_μB": 2, "moment_on_the_guest_μB": 1.6, "highest_filled_orbital": {"eV": 0.77, "percent_on_the_guest": 28}, "lowest_empty_orbital": {"eV": 2.75, "percent_on_the_guest": 46}}, "-1": {"nearest_atoms_Å": {"N": [1.8, 1.8, 1.8, 1.8]}, "guest_off_its_site_Å": 0.0, "largest_move_of_a_host_atom_Å": 0.24, "the_cell's_moment_μB": 3, "moment_on_the_guest_μB": 2.32, "highest_filled_orbital": {"eV": 1.55, "percent_on_the_guest": 33}, "lowest_empty_orbital": {"eV": 5.93, "percent_on_the_guest": 45}}}}, "DD-RSH-CAM": {"moments_and_shares": "Hirshfeld's and Voronoi's, in our DFT code", "nearest_atoms_of_the_replaced_atom_Å": {"N": [1.56, 1.56, 1.56, 1.56]}, "by_charge": {"+2": {"nearest_atoms_Å": {"N": [1.77, 1.77, 1.78, 1.78]}, "guest_off_its_site_Å": 0.01, "largest_move_of_a_host_atom_Å": 0.22, "the_cell's_moment_μB": 0, "moment_on_the_guest_μB": 1.76, "highest_filled_orbital": {"eV": -0.38, "percent_on_the_guest": 0}, "lowest_empty_orbital": {"eV": 1.66, "percent_on_the_guest": 22}}, "+1": {"nearest_atoms_Å": {"N": [1.76, 1.76, 1.77, 1.78]}, "guest_off_its_site_Å": 0.04, "largest_move_of_a_host_atom_Å": 0.22, "the_cell's_moment_μB": 1, "moment_on_the_guest_μB": 1.83, "highest_filled_orbital": {"eV": -0.2, "percent_on_the_guest": 14}, "lowest_empty_orbital": {"eV": 2.2, "percent_on_the_guest": 26}}, "0": {"nearest_atoms_Å": {"N": [1.78, 1.78, 1.79, 1.79]}, "guest_off_its_site_Å": 0.01, "largest_move_of_a_host_atom_Å": 0.23, "the_cell's_moment_μB": 4, "moment_on_the_guest_μB": 3.09, "highest_filled_orbital": {"eV": 0.08, "percent_on_the_guest": 6}, "lowest_empty_orbital": {"eV": 4.81, "percent_on_the_guest": 80}}, "-1": {"nearest_atoms_Å": {"N": [1.82, 1.82, 1.82, 1.82]}, "guest_off_its_site_Å": 0.0, "largest_move_of_a_host_atom_Å": 0.26, "the_cell's_moment_μB": 3, "moment_on_the_guest_μB": 2.52, "highest_filled_orbital": {"eV": 1.04, "percent_on_the_guest": 20}, "lowest_empty_orbital": {"eV": 7.2, "percent_on_the_guest": 14}}}}}, "structure": {"host": {"relaxed_in": "r²SCAN", "relaxed_by": "our DFT code", "cell": {"a": 3.61}, "sites": [["B", "4a", 0, 0, 0], ["N", "4c", 0.25, 0.25, 0.25]], "starting_structure": "a measured one from the Crystallography Open Database"}, "defect_in_r²SCAN": {"supercell_vectors_Å": [[-7.219, 0.0, 7.219], [0.0, 7.219, 7.219], [-7.219, 7.219, 0.0]], "the_16_nearest_atoms_from_the_guest_by_charge_Å": {"+2": [["N", -1.01, -1.01, 0.97], ["N", 1.01, 1.01, 0.97], ["N", -0.99, 0.99, -1.02], ["N", 0.99, -0.99, -1.02], ["B", 0.02, -1.85, 1.82], ["B", -1.85, 0.02, 1.82], ["B", 1.85, -0.02, 1.82], ["B", -0.02, 1.85, 1.82], ["B", 1.84, -1.84, -0.01], ["B", -1.84, 1.84, -0.01], ["B", -1.84, -1.84, -0.05], ["B", 1.84, 1.84, -0.05], ["B", -0.02, -1.84, -1.87], ["B", -1.84, -0.02, -1.87], ["B", 1.84, 0.02, -1.87], ["B", 0.02, 1.84, -1.87]], "+1": [["N", 1.04, -1.05, -0.93], ["N", -1.04, 1.05, -0.93], ["N", -0.99, -0.99, 1.05], ["N", 0.99, 1.0, 1.05], ["B", 1.84, -0.01, -1.76], ["B", -1.84, 0.01, -1.76], ["B", 0.01, -1.85, -1.77], ["B", -0.01, 1.85, -1.77], ["B", -1.83, -1.83, 0.05], ["B", 1.83, 1.83, 0.05], ["B", 1.85, -1.85, 0.07], ["B", -1.85, 1.86, 0.06], ["B", 1.83, -0.01, 1.89], ["B", -1.83, 0.01, 1.89], ["B", 0.01, -1.83, 1.89], ["B", -0.01, 1.84, 1.89]], "0": [["N", -1.0, -1.0, 1.05], ["N", 0.99, 1.0, 1.06], ["N", 1.03, -1.04, -1.03], ["N", -1.04, 1.03, -1.03], ["B", 1.82, 1.82, 0.02], ["B", -1.82, -1.82, 0.02], ["B", 1.82, -0.03, -1.83], ["B", -0.03, 1.83, -1.83], ["B", -1.83, 0.02, -1.83], ["B", -1.83, 1.83, -0.01], ["B", 1.83, -1.84, -0.01], ["B", 0.02, -1.84, -1.83], ["B", 1.82, 0.0, 1.85], ["B", -1.83, -0.01, 1.85], ["B", 0.0, 1.83, 1.85], ["B", -0.01, -1.83, 1.85]], "-1": [["N", 1.04, 1.04, 1.04], ["N", -1.04, -1.05, 1.04], ["N", 1.05, -1.05, -1.05], ["N", -1.05, 1.05, -1.05], ["B", -1.83, -0.03, 1.82], ["B", 0.03, 1.83, 1.82], ["B", 1.83, 0.03, 1.82], ["B", -0.03, -1.83, 1.82], ["B", -1.83, -1.83, 0.03], ["B", -1.83, 1.83, -0.03], ["B", 1.83, 1.83, 0.03], ["B", 1.83, -1.83, -0.03], ["B", -0.03, 1.83, -1.83], ["B", 0.03, -1.83, -1.83], ["B", -1.83, 0.03, -1.83], ["B", 1.83, -0.03, -1.83]]}}}, "notes": {"on all the methods": ["Charges from +2 to −4 were calculated, in a supercell of 128 atoms whose images lie 10.2 Å apart. There, at one mean-value k-point, away from Γ, VASP relaxed 53 defect structures with PBEsol, and then, with r²SCAN, the best at each charge that the defect held. A relaxation stops, often at its first step in the second functional, once it is predicted to gain under 4 meV more in the first or 8 meV in the second (16 after its first step), and that gain is counted. One that runs out of steps may have up to 50 meV left. The size correction (after Kumagai and Oba) uses a static permittivity of 6.9. Of the structures in PBEsol, 20 began from random distortions, at charges of +2, +1, 0, −1 and −2. Where PBEsol left other forms near the best there, the lowest few were relaxed in r²SCAN too. That stage found no clearly lower state that is counted.", "An electron that might trap itself beside it wasn't sought.", "Only the nearest neighbours are listed, so longer bonds may be left out.", "Every value leaves out spin–orbit coupling, which in r²SCAN hardly changes the host's gap.", "The host was relaxed with its symmetry kept. On a coarser k-mesh that both codes took, VASP's gap with the supercell's PAW files differs from our DFT code's in HSE06 by −0.008 eV (−0.1%), and in DD-RSH-CAM by −0.005 eV (−0.1%).", "DD-RSH-CAM's share of exact exchange comes from the electronic permittivity in r²SCAN, and wasn't made self-consistent. Fitted to the screening in the random-phase approximation on r²SCAN's bands, its inverse range is 1.65 Å⁻¹.", "The search can still miss a lower structure. In 91 settled defects of a random sample, twelve further random starting structures at each charge that they held lowered the least energy at some Fermi level by over 0.1 eV in 11, in r²SCAN's first supercell. The median of those falls was 0.4 eV (17% of the gap), and the largest 1.9 eV. Counting unstable charges too, 27 of 424 states fell by over 0.1 eV. This record's values include no such further random structures.", "To scale any error here, 0.1 eV is 1.7% of this crystal's gap in HSE06. The tests and other runs of ours that the methods' notes cite mostly used earlier builds of the programs."], "on r²SCAN": ["Aligned by the mean electrostatic potential, HSE06's valence-band top lies 0.70 eV below r²SCAN's, and its conduction-band bottom 0.11 eV above r²SCAN's, whose gap is 4.98 eV with the supercell's settings. Unless it is said below, a deep level stays put while those edges move, so its depth changes by that edge's shift.", "With r²SCAN, VASP also relaxed the states that are stable or nearly so in a larger supercell, of 280 atoms whose images lie 13.0 Å apart, and corrected them likewise. That changed their energies by −0.12 eV at +2, +0.01 eV at +1, −0.06 eV at 0, −0.22 eV at −1 and −0.31 eV at −2. The results include those changes, while the structures and the relaxation that follows a capture are the first cell's. Any other charge takes the change of the nearest one that was repeated. Counting from the valence-band top, the first cell alone gave (+2/+1) at 0.49 eV; (+1/0) at 1.68 eV; (0/−1) at 2.83 eV. A still larger cell might move (+2/+1), (0/−1) and the formation energy by up to as much again, either way.", "At a charge of 0, with two unpaired electrons and 80% of the atoms' spin on one Co, it has 4 N at 1.76 to 1.79 Å, where B had 4 N at 1.56 Å. At a charge of −1, with three unpaired electrons and 84% of the atoms' spin on one Co, it has 4 N at 1.81 Å, where B had 4 N at 1.56 Å. At a charge of +1, with one unpaired electron and 72% of the atoms' spin on one Co, it has 4 N at 1.75 Å, where B had 4 N at 1.56 Å. At a charge of +2, it has 4 N at 1.73 Å, where B had 4 N at 1.56 Å.", "At a charge of 0 the defect can capture an electron from the conduction-band bottom, which frees 3.12 eV. The atoms then move, by 0.5 amu^½ Å in mass-weighted distance, and give 0.45 eV to phonons, so the emission peaks at 2.67 eV. Of that relaxation, 0.17 eV is the correction for the cell's size, mostly for the ions' polarisation beyond it. The motion and its forces are only those within the cell. By the forces that set off that motion, the phonons' mean energy is 133 meV, and so the Huang–Rhys factor is 3.4. That makes the band 0.58 eV wide at half its height in the cold, and 0.58 eV at 300 K. The two states' parabolas cross 4.0 eV up, which is the classical barrier to capture without light. Any error in HSE06's gap passes into these energies. Stiff modes rule the phonons' mean energy, so the Huang–Rhys factor is a lower bound. This isn't the light of a transition within Co's own d or f shells, which wasn't calculated. In our tests of an earlier version of this method in GaN, emission peaks were 0.15 to 0.9 eV too low, or 4 to 26% of its gap.", "Where Co has a partly filled d or f shell, its levels are less sure, since r²SCAN misplaces such a shell.", "With the Fermi level at the valence-band top, the formation energy is 21.41 eV at a charge of −3 and 29.31 eV at −4. By these runs those charges are never stable, and in a larger cell the defect may not keep them.", "N₂ is taken as no richer than at 1000 K and 1 bar, and all else is at 0 K.", "The level (+2/+1) lies inside r²SCAN's own valence band, and would leave the gap if it moved with that edge to HSE06's. HSE06 often makes so wide a gap too narrow, by a few tenths of an eV or, in the widest, by over 2 eV, so levels may lie further from one edge or both than is given, and one just inside the true gap may be missed. The edges' error also passes into the formation energies of charged states, and of those with a shallow or localised carrier.", "The chemical potentials rest on energies at 0 K in r²SCAN, by our DFT code, of the elements, the host and any competing phases, each relaxed within its symmetry and searched for lower magnetic states in small cells. Those phases were picked from lists of known and predicted crystals by earlier calculations and learned potentials' estimates, so one may have been missed. Unmeasured cells that seem to be only the host with a little of the guest weren't counted."], "on HSE06": ["Our DFT code then relaxed the perfect cell and ten of the defect's structures in HSE06, on the same lattice. The perfect cell's atoms hardly moved. The valence-band top is the perfect cell's highest level, moved by HSE06's step from its k-point to the true top, and the gap of 5.8 eV is HSE06's by our DFT code.", "At each structure's end our DFT code searched for a lower electronic state, with the net spin free. The atoms were held in that search, so it can miss a state that is lower only once they have moved. At a charge of −4 it found a state 0.05 eV lower, with a net moment of 0.0 μB, which isn't counted, since a carrier is in a band or a wide orbital there, which gains too much by exchange with itself in so small a cell.", "At a charge of +2 the defect was also relaxed from the structure and spin that it has in DD-RSH-CAM, which gave no clearly lower state that it holds tightly. At a charge of 0 the defect was also relaxed from the structure and spin that it has in DD-RSH-CAM, which gave no clearly lower state that it holds tightly.", "With r²SCAN, VASP also relaxed the states that are stable or nearly so in a larger supercell, of 280 atoms whose images lie 13.0 Å apart, and corrected them likewise. That changed their energies by −0.12 eV at +2, +0.01 eV at +1, −0.06 eV at 0, −0.22 eV at −1 and −0.31 eV at −2. HSE06 wasn't run in that cell, and its energies at those charges are given the same changes. A still larger cell might move a level by up to as much again, either way. Any other charge takes the change of the nearest one that was repeated.", "As the Fermi level rises through the gap, the defect's charge goes from +2 to +1, then 0, then −1. (+2/+1) lies 0.01 eV above the valence-band top and 5.78 eV below the conduction-band bottom. (+1/0) lies 0.99 eV above the valence-band top and 4.80 eV below the conduction-band bottom. (0/−1) lies 2.15 eV above the valence-band top and 3.64 eV below the conduction-band bottom.", "Counting from the valence-band top, the study from r²SCAN's energies, in the same gap, has (+2/+1) at 0.62 eV; (+1/0) at 1.61 eV; (0/−1) at 2.67 eV.", "At a charge of 0, with two unpaired electrons and 78% of the atoms' spin on one Co, it has 4 N at 1.76 to 1.79 Å, where B had 4 N at 1.56 Å. At a charge of +1, with one unpaired electron and 71% of the atoms' spin on one Co, it has 4 N at 1.74 Å, where B had 4 N at 1.56 Å. At a charge of −1, with three unpaired electrons and 78% of the atoms' spin on one Co, it has 4 N at 1.80 Å, where B had 4 N at 1.56 Å. At a charge of +2, it has 4 N at 1.72 Å, where B had 4 N at 1.56 Å.", "The defect's own relaxation in HSE06 gained 0.03 eV at +2, 0.02 eV at +1, 0.01 eV at 0, 0.01 eV at −1, 0.01 eV at −2, 0.03 eV at −3 and 0.01 eV at −4.", "At a charge of 0 the defect can capture an electron from the conduction-band bottom, which frees 3.64 eV. The atoms then move, by 0.5 amu^½ Å in mass-weighted distance, and give 0.53 eV to phonons, so the emission peaks at 3.11 eV. Of that relaxation, 0.18 eV is the correction for the cell's size, mostly for the ions' polarisation beyond it. The motion and its forces are only those within the cell. By the forces that set off that motion, the phonons' mean energy is 131 meV, and so the Huang–Rhys factor is 4.1. That makes the band 0.62 eV wide at half its height in the cold, and 0.63 eV at 300 K. The two states' parabolas cross 4.5 eV up, which is the classical barrier to capture without light. Any error in HSE06's gap passes into these energies. Stiff modes rule the phonons' mean energy, so the Huang–Rhys factor is a lower bound. This isn't the light of a transition within Co's own d or f shells, which wasn't calculated. This hybrid's light, as it's calculated here, wasn't checked against measurement.", "Where Co has a partly filled d or f shell, its levels are less sure, since its starting structures and spins come from semilocal functionals, and a hybrid too can misplace such a shell. That near the valence-band top, and at so high a charge, (+2/+1) may not lie in the gap at all, given the error of the correction for the cell's size.", "HSE06 often makes so wide a gap too narrow, by a few tenths of an eV or, in the widest, by over 2 eV, so levels may lie further from one edge or both than is given, and one just inside the true gap may be missed."], "on DD-RSH-CAM": ["Our DFT code then relaxed the perfect cell and ten of the defect's structures in DD-RSH-CAM, on the same lattice. The perfect cell's atoms hardly moved. The valence-band top is the perfect cell's highest level, moved by DD-RSH-CAM's step from its k-point to the true top, and the gap of 6.5 eV is DD-RSH-CAM's by our DFT code. DD-RSH-CAM's share of exact exchange falls from 100% at short range to 22% at long range, which is the inverse of the crystal's electronic permittivity, and is half way between at 0.3 Å.", "At each structure's end our DFT code searched for a lower electronic state, with the net spin free. The atoms were held in that search, so it can miss a state that is lower only once they have moved. At a charge of +2 the state that counts is that search's, with opposed moments and no net spin, and lies 0.45 eV below the state with no net spin from which the search began, which is part of its gain on relaxing. At a charge of 0 the state that counts is that search's, with four unpaired electrons, and lies 0.36 eV below the state with two unpaired electrons from which the search began, which is part of its gain on relaxing. At a charge of −4 it found a state 1.20 eV lower, with a net moment of 0.0 μB, which isn't counted, since a carrier is in a band or a wide orbital there, which gains too much by exchange with itself in so small a cell.", "At a charge of +2 the defect was also relaxed from the structure and spin that it has in HSE06, which gave no clearly lower state that it holds tightly. At a charge of 0 the defect was also relaxed from the structure and spin that it has in HSE06, which gave no clearly lower state that it holds tightly.", "With r²SCAN, VASP also relaxed the states that are stable or nearly so in a larger supercell, of 280 atoms whose images lie 13.0 Å apart, and corrected them likewise. That changed their energies by −0.12 eV at +2, +0.01 eV at +1, −0.06 eV at 0, −0.22 eV at −1 and −0.31 eV at −2. DD-RSH-CAM wasn't run in that cell, and its energies at those charges are given the same changes. A still larger cell might move a level by up to as much again, either way. Any other charge takes the change of the nearest one that was repeated.", "As the Fermi level rises through the gap, the defect's charge goes from +2 to +1, then 0, then −1. (+2/+1) lies 0.07 eV above the valence-band top and 6.47 eV below the conduction-band bottom. (+1/0) lies 0.55 eV above the valence-band top and 5.99 eV below the conduction-band bottom. (0/−1) lies 2.39 eV above the valence-band top and 4.15 eV below the conduction-band bottom.", "Counting from the valence-band top, the study from r²SCAN's energies, in HSE06's gap of 5.8 eV, has (+2/+1) at 0.62 eV; (+1/0) at 1.61 eV; (0/−1) at 2.67 eV. That puts (+2/+1) 5.17 eV, (+1/0) 4.18 eV and (0/−1) 3.12 eV below HSE06's conduction-band bottom.", "At a charge of 0, with four unpaired electrons and 77% of the atoms' spin on one Co, it has 4 N at 1.79 Å, where B had 4 N at 1.56 Å. At a charge of +1, with one unpaired electron and 68% of the atoms' spin on one Co, it has 4 N at 1.77 Å, where B had 4 N at 1.56 Å. At a charge of −1, with three unpaired electrons and 85% of the atoms' spin on one Co, it has 4 N at 1.82 Å, where B had 4 N at 1.56 Å. At a charge of +2, it has 4 N at 1.77 Å, where B had 4 N at 1.56 Å.", "In DD-RSH-CAM some of the charge is in a band at a charge of −3, so that state is left out.", "The defect's own relaxation in DD-RSH-CAM gained 0.52 eV at +2, 0.06 eV at +1, 0.37 eV at 0, 0.01 eV at −1, 0.02 eV at −2 and 0.08 eV at −4.", "At a charge of 0 the defect can capture an electron from the conduction-band bottom, which frees 4.15 eV. The atoms then move, by 0.4 amu^½ Å in mass-weighted distance, and give 0.44 eV to phonons, so the emission peaks at 3.72 eV. Of that relaxation, 0.18 eV is the correction for the cell's size, mostly for the ions' polarisation beyond it. The motion and its forces are only those within the cell. By the forces that set off that motion, the phonons' mean energy is 141 meV, and so the Huang–Rhys factor is 3.1. That makes the band 0.59 eV wide at half its height in the cold, and 0.59 eV at 300 K. The two states' parabolas cross 7.9 eV up, which is the classical barrier to capture without light. Any error in DD-RSH-CAM's gap passes into these energies. Stiff modes rule the phonons' mean energy, so the Huang–Rhys factor is a lower bound. This isn't the light of a transition within Co's own d or f shells, which wasn't calculated. This hybrid's light, as it's calculated here, wasn't checked against measurement.", "Where Co has a partly filled d or f shell, its levels are less sure, since its starting structures and spins come from semilocal functionals, and a hybrid too can misplace such a shell. That near the valence-band top, and at so high a charge, (+2/+1) may not lie in the gap at all, given the error of the correction for the cell's size."]}, "run_times": ["HSE06 single point, with a search for lower states, in our DFT code, 2 runs (128 atoms): 197 to 1,032 s each on 8 vCPUs (AMD EPYC, Intel Xeon).", "HSE06 relaxation, with a search for lower states, in our DFT code, 11 runs (128 atoms): 89 to 3,764 s each on 8 vCPUs (AMD EPYC, Intel Xeon).", "HSE06 band edges of the host in our DFT code (2 atoms): 5 s on 16 vCPUs (AMD EPYC).", "DD-RSH-CAM single point, with a search for lower states, in our DFT code, 2 runs (128 atoms): 286 to 857 s each on 8 vCPUs (Intel Xeon).", "DD-RSH-CAM relaxation, with a search for lower states, in our DFT code, 11 runs (128 atoms): 183 to 8,638 s each on 8 vCPUs (AMD EPYC, Intel Xeon).", "DD-RSH-CAM band edges of the host in our DFT code (2 atoms): 8 s on 16 vCPUs (AMD EPYC).", "HSE06 single point of a reference in our DFT code, 2 runs (2 to 12 atoms): 19 to 349 s each on 8 vCPUs (AMD EPYC).", "r²SCAN single point, with a search for lower states, in our DFT code, 5 runs (128 atoms): 103 to 265 s each on 8 vCPUs (Intel Xeon).", "r²SCAN single point of a reference in our DFT code, 2 runs (2 to 12 atoms): 3 to 28 s each on 8 vCPUs (AMD EPYC).", "G₀W₀ of the host in our DFT code (2 atoms): 7 s on 16 vCPUs (AMD EPYC).", "G₀W₀ of a doped supercell in our DFT code (128 atoms): 49 s on 16 vCPUs (AMD EPYC)."]}